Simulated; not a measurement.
{"formula": "SrAg4As2", "space_group": "R-3m", "property": "optical response and colour of a metal", "method": {"name": "r²SCAN", "program": "dft", "known_error": "In our tests on 21 metals, its reflectance near 633 nm missed the measured one by 4 percentage points in the median, but by 19 to 28 in copper, TiN and AuAl₂, and in an earlier test by 38 in VN."}, "notes": ["The spectrum is that of independent particles, without local fields or spin–orbit coupling. The free electrons' damping isn't calculated, but taken as 0.1 eV. The transitions between bands are smeared by 0.1 eV, and their lifetimes, which would smooth peaks and dips, are left out.", "A reflectance is a flat surface's at normal incidence, and the colour is that of its mirror reflection in daylight. They and ε are means over polarisations. The film is free-standing and has that mean ε, and the sunlight is AM1.5G. The sphere is far smaller than the wavelength, and a value for a range is a mean over photon energy.", "r²SCAN puts the filled d bands of Ag too high, so any transitions from them begin too low, in a true metal by some tenths of an eV."], "caution": "Some of these results are doubtful; see the notes after them.", "structure": {"cell": {"a": 4.576, "c": 24.315}, "sites": [["Sr", "3a", 0, 0, 0], ["Ag", "6c", 0, 0, 0.1457], ["Ag", "6c", 0, 0, 0.4309], ["As", "6c", 0, 0, 0.2562]], "relaxed_in": "r²SCAN", "starting_structure": "a guess, made by putting other elements into another crystal's structure, and relaxing or resizing it with learned potentials"}, "values": {"unscreened_plasma_energy_of_free_electrons_eV": null, "polarisation_of_plasmon_and_onset": "none, as they are those of the mean ε", "lowest_plasmon_eV": null, "interband_onset_eV": null, "reflectance_percent": {"450 nm": 44, "550 nm": 49, "633 nm": 49, "650 nm": 49}, "permittivity_at_633_nm": {"ε1": 16, "ε2": 20}, "interband_ε2": {"0.5 eV": 9.3, "0.75 eV": 7.6, "1 eV": 5.3, "1.25 eV": 5.6, "1.5 eV": 8.5, "2 eV": 21, "3 eV": 12, "5 eV": 7.9}, "colour_CIELAB": {"L*": 75, "a*": -2, "b*": 5, "C*": 5}, "sunlight_absorbed_by_an_opaque_piece_percent": 57, "daylight_through_a_10_nm_film_percent": 22, "width_of_hyperbolic_range_eV": 0.0, "absorption_of_a_small_sphere_in_water_um2_per_um3": {"400 to 700 nm": 13, "700 to 1350 nm": 2.1}, "mean_interband_ε2_from_800_to_2500_nm": 6.9}, "ground_state": {"method": "r²SCAN", "program": "dft", "energy_above_hull_meV_per_atom": 24, "magnetic_order": "none"}, "notes_on_the_results": {"notes": ["In this method it is a semimetal, whose few free carriers depend on how the Fermi level is smeared. Their plasma energy comes out about 1.4 eV (1.4 across c and 1.3 along c), which is too rough to count as a value, and the plasmon gets none either.", "Up to 8 eV, the mean ε₂ of the transitions between bands has a local peak of 21 at 2.1 eV. It is already over 1 at 0.3 eV, the lowest energy that is looked at, so no onset is given.", "The absorption of a small sphere of it in water has no strong, clear peak between 0.5 and 5 eV, but rises to 64 μm² per μm³ by 5 eV. The sphere's plasmon needs ε₁ near −3.5 and a small ε₂.", "From 4.31 eV to 4.90 eV, ε₁ is negative for one polarisation and positive for another. But to count as hyperbolic it has to be larger in size than ε₂ in both, and no such range is 0.05 eV wide. Within that stretch it comes nearest at 4.72 eV, where ε is −1.8 + 7.2i across c and 1.9 + 8.6i along c.", "The remaining notes are on the crystal's structure and ground state.", "Another structure of this formula, one from Alexandria in space group P4_2/mnm, lies 17 meV per atom below the crystal."]}, "run_times": {"this_property": ["r²SCAN single point with independent-particle optics (7 atoms, 500 k-points, 107 bands, k·p interpolation between the k-points): 72 s on 4 vCPUs (Intel Xeon)."]}}